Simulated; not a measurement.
{"series": "Core levels after adsorption of compounds of Al on bare monoclinic ZrO₂(-111)", "what_changes": "the ligands", "about": "These values are gathered from the members' own records, and the series may have further members that aren't given here. A pair of members is compared in the methods that have both. The methods disagree on it if two put it in opposite orders, each by more than any stated margin, and it's otherwise too close to tell if one is within that margin. Signs are counted likewise. A percentage is null where the mean size is within the margin. Agreement between methods doesn't show that they're right.", "quantities": [{"quantity": "Al 2p3/2 binding energy from the clean face's vacuum level, in eV", "methods_and_checks": ["Plane-wave PAW DFT in VASP 6.6.1, as the difference of total energies with and without a core hole, corrected on a surface for the hole's periodic images. Each functional takes the same structure, which r²SCAN+rVV10 in our DFT code relaxed, mostly from a learned potential's proposal. Each element's binding energies are tied to one measured line, so the functionals' agreement on their size shows little, and it's their changes between members that test them. The runs have a frozen core, and on our test molecules r²SCAN's 2p shifts of Al, Si, P and S were on average 6 to 7% larger than all-electron PySCF's, by up to 0.6 eV, and some metals' were off by as large a share or more. A small shift whose initial- and final-state parts nearly cancel can be off by a larger one. A member with unlike atoms of an element gives the sort that its note names. Unless the quantity names an element, that atom can be of another element from one member to the next, as the one that binds comes first. Outside metals each face has its own zero, its vacuum level, so a change of binding energy between faces includes that of their potentials, and spectra wouldn't show it as it stands. Members can differ in their site and coverage, and their own records have the known errors."], "members": [{"member": "AlCl3", "note": "2p3/2 of Al in AlCl3, bonded to 3 Cl, and to O of the surface; its sort is unchecked against measurements", "r²SCAN": 79.73, "HSE06": 79.71, "PBEsol": 79.51}, {"member": "AlMe2Cl", "note": "2p3/2 of Al in AlMe2Cl, bonded to 2 C and Cl, and to O of the surface; its sort is unchecked against measurements", "r²SCAN": 78.23, "HSE06": 78.2, "PBEsol": 78.13}, {"member": "AlMe2(OiPr)", "note": "2p3/2 of Al in AlMe2(OiPr), bonded to O and 2 C, and to O of the surface; its sort is unchecked against measurements", "r²SCAN": 78.3, "HSE06": 78.26, "PBEsol": 78.2}, {"member": "AlEt3", "note": "2p3/2 of Al in AlEt3, bonded to 3 C, and to O of the surface; its sort is unchecked against measurements", "r²SCAN": 77.18, "HSE06": 77.12, "PBEsol": 77.12}], "agreement": {"margin": 0.1, "all methods": {"on_each_member's_sign": {"agree": 4, "disagree": 0}, "on_each_pair's_order": {"agree": 5, "disagree": 0, "too_close_to_tell": 1}}, "HSE06 against r²SCAN": {"on_each_member's_sign": {"agree": 4, "disagree": 0}, "on_each_pair's_order": {"agree": 5, "disagree": 0, "too_close_to_tell": 1}, "mean_difference": -0.0375, "mean_absolute_difference_as_percent_of_the_mean_size": 0.0, "mean_absolute_difference_in_changes_between_members_as_percent_of_their_mean_size": 1.7}, "PBEsol against r²SCAN": {"on_each_member's_sign": {"agree": 4, "disagree": 0}, "on_each_pair's_order": {"agree": 5, "disagree": 0, "too_close_to_tell": 1}, "mean_difference": -0.12, "mean_absolute_difference_as_percent_of_the_mean_size": 0.2, "mean_absolute_difference_in_changes_between_members_as_percent_of_their_mean_size": 6.2}}}, {"quantity": "shift of the named atom's line from the free molecule's, in eV", "methods_and_checks": ["Plane-wave PAW DFT in VASP 6.6.1, as the difference of total energies with and without a core hole, corrected on a surface for the hole's periodic images. Each functional takes the same structure, which r²SCAN+rVV10 in our DFT code relaxed, mostly from a learned potential's proposal. Each element's binding energies are tied to one measured line, so the functionals' agreement on their size shows little, and it's their changes between members that test them. The runs have a frozen core, and on our test molecules r²SCAN's 2p shifts of Al, Si, P and S were on average 6 to 7% larger than all-electron PySCF's, by up to 0.6 eV, and some metals' were off by as large a share or more. A small shift whose initial- and final-state parts nearly cancel can be off by a larger one. A member with unlike atoms of an element gives the sort that its note names. Unless the quantity names an element, that atom can be of another element from one member to the next, as the one that binds comes first. Outside metals each face has its own zero, its vacuum level, so a change of binding energy between faces includes that of their potentials, and spectra wouldn't show it as it stands. Members can differ in their site and coverage, and their own records have the known errors."], "members": [{"member": "AlCl3", "note": "2p3/2 of Al in AlCl3, bonded to 3 Cl, and to O of the surface; counted from free AlCl3's Al bonded to 3 Cl; its sort is unchecked against measurements", "r²SCAN": -2.91, "HSE06": -2.93, "PBEsol": -2.9}, {"member": "AlMe2Cl", "note": "2p3/2 of Al in AlMe2Cl, bonded to 2 C and Cl, and to O of the surface; counted from free AlMe2Cl's Al bonded to 2 C and Cl; its sort is unchecked against measurements", "r²SCAN": -2.22, "HSE06": -2.23, "PBEsol": -2.24}, {"member": "AlMe2(OiPr)", "note": "2p3/2 of Al in AlMe2(OiPr), bonded to O and 2 C, and to O of the surface; counted from free AlMe2(OiPr)'s Al bonded to O and 2 C; its sort is unchecked against measurements", "r²SCAN": -1.13, "HSE06": -1.17, "PBEsol": -1.18}, {"member": "AlEt3", "note": "2p3/2 of Al in AlEt3, bonded to 3 C, and to O of the surface; counted from free AlEt3's Al bonded to 3 C; its sort is unchecked against measurements", "r²SCAN": -1.72, "HSE06": -1.76, "PBEsol": -1.76}], "agreement": {"margin": 0.1, "all methods": {"on_each_member's_sign": {"agree": 4, "disagree": 0}, "on_each_pair's_order": {"agree": 6, "disagree": 0}}, "HSE06 against r²SCAN": {"on_each_member's_sign": {"agree": 4, "disagree": 0}, "on_each_pair's_order": {"agree": 6, "disagree": 0}, "mean_difference": -0.0275, "mean_absolute_difference_as_percent_of_the_mean_size": 1.4, "mean_absolute_difference_in_changes_between_members_as_percent_of_their_mean_size": 1.9}, "PBEsol against r²SCAN": {"on_each_member's_sign": {"agree": 4, "disagree": 0}, "on_each_pair's_order": {"agree": 6, "disagree": 0}, "mean_difference": -0.025, "mean_absolute_difference_as_percent_of_the_mean_size": 1.5, "mean_absolute_difference_in_changes_between_members_as_percent_of_their_mean_size": 3.4}}}, {"quantity": "Cl 2p3/2 binding energy from the clean face's vacuum level, in eV", "methods_and_checks": ["Plane-wave PAW DFT in VASP 6.6.1, as the difference of total energies with and without a core hole, corrected on a surface for the hole's periodic images. Each functional takes the same structure, which r²SCAN+rVV10 in our DFT code relaxed, mostly from a learned potential's proposal. Each element's binding energies are tied to one measured line, so the functionals' agreement on their size shows little, and it's their changes between members that test them. The runs have a frozen core, and on our test molecules r²SCAN's 2p shifts of Al, Si, P and S were on average 6 to 7% larger than all-electron PySCF's, by up to 0.6 eV, and some metals' were off by as large a share or more. A small shift whose initial- and final-state parts nearly cancel can be off by a larger one. A member with unlike atoms of an element gives the sort that its note names. Unless the quantity names an element, that atom can be of another element from one member to the next, as the one that binds comes first. Outside metals each face has its own zero, its vacuum level, so a change of binding energy between faces includes that of their potentials, and spectra wouldn't show it as it stands. Members can differ in their site and coverage, and their own records have the known errors."], "members": [{"member": "AlCl3", "note": "2p3/2 of Cl in AlCl3, bonded to Al, and to Zr of the surface; its sort is unchecked against measurements", "r²SCAN": 204.35, "HSE06": 204.37, "PBEsol": 204.36}, {"member": "AlMe2Cl", "note": "2p3/2 of Cl in AlMe2Cl, bonded to Al, and to Zr of the surface; its sort is unchecked against measurements", "r²SCAN": 204.09, "HSE06": 204.09, "PBEsol": 204.09}], "agreement": {"margin": 0.1, "all methods": {"on_each_member's_sign": {"agree": 2, "disagree": 0}, "on_each_pair's_order": {"agree": 1, "disagree": 0}}, "HSE06 against r²SCAN": {"on_each_member's_sign": {"agree": 2, "disagree": 0}, "on_each_pair's_order": {"agree": 1, "disagree": 0}, "mean_difference": 0.01, "mean_absolute_difference_as_percent_of_the_mean_size": 0.0, "mean_absolute_difference_in_changes_between_members_as_percent_of_their_mean_size": 7.7}, "PBEsol against r²SCAN": {"on_each_member's_sign": {"agree": 2, "disagree": 0}, "on_each_pair's_order": {"agree": 1, "disagree": 0}, "mean_difference": 0.005, "mean_absolute_difference_as_percent_of_the_mean_size": 0.0, "mean_absolute_difference_in_changes_between_members_as_percent_of_their_mean_size": 3.8}}}, {"quantity": "shift from the substrate's own line, of a surface atom that the species has changed, in eV", "methods_and_checks": ["Plane-wave PAW DFT in VASP 6.6.1, as the difference of total energies with and without a core hole, corrected on a surface for the hole's periodic images. Each functional takes the same structure, which r²SCAN+rVV10 in our DFT code relaxed, mostly from a learned potential's proposal. Each element's binding energies are tied to one measured line, so the functionals' agreement on their size shows little, and it's their changes between members that test them. The runs have a frozen core, and on our test molecules r²SCAN's 2p shifts of Al, Si, P and S were on average 6 to 7% larger than all-electron PySCF's, by up to 0.6 eV, and some metals' were off by as large a share or more. A small shift whose initial- and final-state parts nearly cancel can be off by a larger one. A member with unlike atoms of an element gives the sort that its note names. Unless the quantity names an element, that atom can be of another element from one member to the next, as the one that binds comes first. Outside metals each face has its own zero, its vacuum level, so a change of binding energy between faces includes that of their potentials, and spectra wouldn't show it as it stands. Members can differ in their site and coverage, and their own records have the known errors."], "members": [{"member": "AlCl3", "note": "3d5/2 of surface Zr bonded to 6 O, and to Cl of the species; its sort is unchecked against measurements", "r²SCAN": 0.15, "HSE06": 0.16, "PBEsol": 0.12}, {"member": "AlMe2Cl", "note": "3d5/2 of surface Zr bonded to 6 O, and to Cl of the species; its sort is unchecked against measurements", "r²SCAN": 0.08, "HSE06": 0.1, "PBEsol": 0.05}, {"member": "AlMe2(OiPr)", "note": "3d5/2 of surface Zr bonded to 6 O, and to O of the species; its sort is unchecked against measurements", "r²SCAN": 0.06, "HSE06": 0.08, "PBEsol": 0.02}, {"member": "AlEt3", "note": "3d5/2 of surface Zr bonded to 6 O, and to C of the species; its sort is unchecked against measurements", "r²SCAN": 0.0, "HSE06": 0.01, "PBEsol": -0.03}], "agreement": {"margin": 0.1, "all methods": {"on_each_member's_sign": {"agree": 1, "disagree": 0, "too_close_to_tell": 3}, "on_each_pair's_order": {"agree": 1, "disagree": 0, "too_close_to_tell": 5}}, "HSE06 against r²SCAN": {"on_each_member's_sign": {"agree": 1, "disagree": 0, "too_close_to_tell": 3}, "on_each_pair's_order": {"agree": 1, "disagree": 0, "too_close_to_tell": 5}, "mean_difference": 0.015, "mean_absolute_difference_as_percent_of_the_mean_size": null, "mean_absolute_difference_in_changes_between_members_as_percent_of_their_mean_size": null}, "PBEsol against r²SCAN": {"on_each_member's_sign": {"agree": 1, "disagree": 0, "too_close_to_tell": 3}, "on_each_pair's_order": {"agree": 1, "disagree": 0, "too_close_to_tell": 5}, "mean_difference": -0.0325, "mean_absolute_difference_as_percent_of_the_mean_size": null, "mean_absolute_difference_in_changes_between_members_as_percent_of_their_mean_size": null}}}, {"quantity": "C 1s binding energy from the clean face's vacuum level, in eV", "methods_and_checks": ["Plane-wave PAW DFT in VASP 6.6.1, as the difference of total energies with and without a core hole, corrected on a surface for the hole's periodic images. Each functional takes the same structure, which r²SCAN+rVV10 in our DFT code relaxed, mostly from a learned potential's proposal. Each element's binding energies are tied to one measured line, so the functionals' agreement on their size shows little, and it's their changes between members that test them. The runs have a frozen core, and on our test molecules r²SCAN's 2p shifts of Al, Si, P and S were on average 6 to 7% larger than all-electron PySCF's, by up to 0.6 eV, and some metals' were off by as large a share or more. A small shift whose initial- and final-state parts nearly cancel can be off by a larger one. A member with unlike atoms of an element gives the sort that its note names. Unless the quantity names an element, that atom can be of another element from one member to the next, as the one that binds comes first. Outside metals each face has its own zero, its vacuum level, so a change of binding energy between faces includes that of their potentials, and spectra wouldn't show it as it stands. Members can differ in their site and coverage, and their own records have the known errors."], "members": [{"member": "AlMe2Cl", "note": "1s of C in AlMe2Cl, bonded to 3 H and Al, and to Zr of the surface; its sort is unchecked against measurements", "r²SCAN": 288.57, "HSE06": 288.63, "PBEsol": 288.65}, {"member": "AlMe2(OiPr)", "note": "1s of C in AlMe2(OiPr), bonded to H, O and 2 C; its sort is unchecked against measurements", "r²SCAN": 291.57, "HSE06": 291.64, "PBEsol": 291.56}, {"member": "AlEt3", "note": "1s of C in AlEt3, bonded to 2 H, C and Al, and to Zr of the surface; its sort is unchecked against measurements", "r²SCAN": 288.6, "HSE06": 288.64, "PBEsol": 288.72}], "agreement": {"margin": 0.1, "all methods": {"on_each_member's_sign": {"agree": 3, "disagree": 0}, "on_each_pair's_order": {"agree": 2, "disagree": 0, "too_close_to_tell": 1}}, "HSE06 against r²SCAN": {"on_each_member's_sign": {"agree": 3, "disagree": 0}, "on_each_pair's_order": {"agree": 2, "disagree": 0, "too_close_to_tell": 1}, "mean_difference": 0.0567, "mean_absolute_difference_as_percent_of_the_mean_size": 0.0, "mean_absolute_difference_in_changes_between_members_as_percent_of_their_mean_size": 1.0}, "PBEsol against r²SCAN": {"on_each_member's_sign": {"agree": 3, "disagree": 0}, "on_each_pair's_order": {"agree": 2, "disagree": 0, "too_close_to_tell": 1}, "mean_difference": 0.0633, "mean_absolute_difference_as_percent_of_the_mean_size": 0.0, "mean_absolute_difference_in_changes_between_members_as_percent_of_their_mean_size": 4.3}}}]}